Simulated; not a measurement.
{"formula": "CuGaCrSe4", "space_group": "P4_122", "property": "Bader charges", "method": {"name": "r²SCAN, with Bader's analysis of the density", "program": "our DFT code", "known_error": "In our tests on over 100 crystals, our DFT code's and VASP's mean charges of an element differed by 0.01 e in the median, and by about 0.3 e at most, in perchlorates, where our DFT code's match a calculation with all the electrons."}, "notes": ["A Bader charge is not an oxidation state: in a salt it's usually smaller, and in an alloy it also counts how the atoms share the space.", "Our own script averages the atoms' charges, and gives any maximum of the density on a bond between two like atoms of a non-metal or metalloid to those atoms.", "Electrons between the atoms, as in an electride, count as an atom's unless the density has a maximum there.", "The remaining notes are on the crystal's structure and ground state.", "Without a U, r²SCAN can turn an insulating sulfide or selenide with moments into a metal, as r²SCAN did GaV₄S₈ in our tests, though most such metals had no gap in HSE06 either.", "r²SCAN can give a metal moments that are too large, or that the real one lacks, and can choose the wrong order."], "caution": "The crystal's structure or ground state is in some doubt; see the notes after the results.", "structure": {"cell": {"a": 7.414, "c": 10.466}, "sites": [["Cu", "4c", 0.2493, 0.2493, 0.375], ["Ga", "4a", 0, 0.2489, 0], ["Cr", "4b", 0.5, 0.2542, 0], ["Se", "8d", 0.0164, 0.2563, 0.7537], ["Se", "8d", 0.2551, 0.4897, 0.9912]], "relaxed_in": "r²SCAN", "starting_structure": "a calculated one from the Open Quantum Materials Database"}, "values": {"mean_charges_e": {"Cu": 0.51, "Ga": 1.12, "Cr": 1.24, "Se": -0.72}, "mean_basin_volumes_Å3": {"Cu": 15.0, "Ga": 12.0, "Cr": 10.6, "Se": 26.6}}, "ground_state": {"method": "r²SCAN", "program": "our DFT code", "energy_above_hull_meV_per_atom": 84, "magnetic_order": "ferromagnetic", "kind_of_order_is_decided_in_this_method": false}, "notes_on_the_results": {"notes": ["The remaining notes are on the crystal's structure and ground state.", "The magnetic order is undecided, since the lowest states are too close to rank with confidence.", "The ground state's Fermi level lies about 0.5 eV below a gap of about 0.9 eV, with 4 holes between them for every 28 atoms."]}, "run_times": {"this_property": ["Our DFT code, r²SCAN single point with Bader charges (28 atoms, 192 k-points, spin-polarised): 6.3 min on 16 vCPUs (Intel Xeon)."]}}